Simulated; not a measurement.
{"formula": "Li2HgSnF8", "space_group": "Cmmm", "property": "effective masses", "method": {"name": "r²SCAN without spin–orbit coupling or phonons, as the bare bands' conductivity masses, averaged over each edge's carriers at 300 K", "program": "The DFT code and BoltzTraP2 26.3.1", "known_error": "In our tests against HSE06 with spin–orbit coupling, r²SCAN's mean masses were 8% off for the electrons of 12 semiconductors and 13% off for the holes of nine, which were mostly too light."}, "notes": ["A carrier's mass is the harmonic mean over directions.", "The distance to the next band is the least at one k-point, among the states within 0.1 eV of the edge.", "Spin–orbit coupling on its heavy atoms can change the masses markedly.", "Values are capped at 50 mₑ. A heavier mass is only rough, and the interpolation's noise can make it far too light.", "Coordinates of k are in the reciprocal axes of the conventional cell.", "The remaining notes are on the crystal's structure and ground state.", "The gap of a halide in r²SCAN is typically 25 to 35% too narrow, by our tests."], "structure": {"cell": {"a": 6.549, "b": 6.645, "c": 7.042}, "sites": [["Li", "4k", 0, 0, 0.2414], ["Hg", "2b", 0.5, 0, 0], ["Sn", "2c", 0.5, 0, 0.5], ["F", "4i", 0, 0.1887, 0], ["F", "4j", 0, 0.2066, 0.5], ["F", "8o", 0.2915, 0, 0.2945]], "relaxed_in": "r²SCAN", "starting_structure": "a calculated one from the Alexandria database"}, "values": {"electron_mass_mₑ": 0.66, "electron_masses_by_direction_mₑ": {"along b": 0.47, "along c": 0.76, "along a": 0.94}, "electron_density_of_states_mass_mₑ": 0.68, "effective_density_of_conduction_states_at_300_K_per_cm3": 1.4e+19, "conduction_bottom_at": "Γ", "distance_to_the_next_conduction_band_eV": 2.33, "hole_mass_mₑ": 2.7, "hole_masses_by_direction_mₑ": {"along b": 1.2, "along c": 3.5, "along a": "over 50"}, "hole_density_of_states_mass_mₑ": 8.4, "effective_density_of_valence_states_at_300_K_per_cm3": 6.1e+20, "valence_top_at": "zone-boundary point k = (0.5, 0.5, 0.5)", "distance_to_the_next_valence_band_eV": 0.99}, "ground_state": {"method": "r²SCAN", "program": "dft", "energy_above_hull_meV_per_atom": 55, "magnetic_order": "none"}, "notes_on_the_results": {"notes": ["Holes, whose edge lies at the zone-boundary point k = (0.5, 0.5, 0.5): 1.22 mₑ along b, 3.51 along c and 150 along a, with a harmonic mean of 2.70. Their density-of-states mass, with all bands and valleys, is 8.43 mₑ. At the edge's own wavevector, the next band lies 1.24 eV lower. Among the states within 0.1 eV of the edge, that vertical distance falls to about 0.99 eV."]}, "run_times": {"this_property": ["r²SCAN single point with band energies, 2 runs (12 atoms, 72 k-points): 9 s (bands at 80 k-points) and 9 s (bands at 1 k-point) on 4 vCPUs (Intel Xeon).", "r²SCAN single point with band energies, 4 runs (12 atoms, 72 k-points): from 7 s (bands at 259 k-points) to 12 s (bands at 320 k-points) on 16 vCPUs, summing to 37 s.", "BoltzTraP2, band interpolation and Boltzmann transport (12 atoms, 2 bands, 586 irreducible k-points): 6 s on 4 vCPUs (Intel Xeon).", "Together these used 11 vCPU-minutes."]}}